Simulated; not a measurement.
{"formula": "CuAuAl", "space_group": "I4mm", "property": "relaxed structure and formation energy", "method": {"name": "r²SCAN", "program": "our DFT code", "known_error": "On alloys and other crystals with few anions or none in our tests, it missed measured formation enthalpies by 0.05 eV per atom and volumes by 1.5% on average. Its competing phases and elements may have used any of our builds. Put on one zero, their energies agreed within 0.13 meV per atom in nine of ten, but about one magnetic run in fifty ended in another state."}, "notes": ["A learned potential took the relaxation's first steps, and DFT finished it. No distortion of lower symmetry was looked for, except any that an order of spins or orbitals brings, so the crystal may be unstable against one.", "The values with spin–orbit coupling rest on a further run, with no atom moved. All the others leave it out. In our tests on six compounds, our DFT code and VASP differed by 0.01 eV per atom on average in the coupling's effect on the formation energy.", "The hull is built from a list of measured and predicted phases of these elements, in the same method. Most of those were relaxed by a learned potential and then loosely by DFT, which in a few left the potential's cell as it was.", "In our tests the cohesive energies of 22 transition metals missed by 0.4 eV per atom on average, and a compound carries its elements' errors in proportion.", "The states at the Fermi level are averaged over about 0.1 eV.", "The formation energy is relative to fcc Cu, fcc Au and fcc Al.", "Our list of phases has no other structure of this formula, so none was compared."], "structure": {"cell": {"a": 3.218, "c": 8.321}, "sites": [["Cu", "2a", 0, 0, 0], ["Au", "2a", 0, 0, 0.3228], ["Al", "2a", 0, 0, 0.6512]], "relaxed_in": "r²SCAN", "before_relaxation": {"source": "a calculated one from the Alexandria database", "space_group": "I4mm", "cell": {"a": 3.276, "c": 8.325}, "sites": [["Cu", "2a", 0, 0, 0], ["Au", "2a", 0, 0, 0.3232], ["Al", "2a", 0, 0, 0.6518]]}}, "values": {"formation_energy_eV_per_atom": -0.286, "energy_above_hull_meV_per_atom": 13, "cohesive_energy_eV_per_atom": 3.92, "band_gap_eV": 0.0, "states_at_fermi_level_per_eV_per_atom": 0.25, "unenhanced_sommerfeld_coefficient_mJ_per_K2_per_mol_of_atoms": 0.58, "density_g_per_cm3": 11.08, "volume_Å3_per_atom": 14.36, "magnetic_order": "none", "formation_energy_with_spin_orbit_eV_per_atom": -0.305, "band_gap_with_spin_orbit_eV": 0.0, "states_at_fermi_level_with_spin_orbit_per_eV_per_atom": 0.25, "dimensions_of_bonding": 3, "is_polar": true, "nearest_neighbours_Å": {"Cu–Al": 2.6, "Cu–Au": 2.69}, "neighbours": {"Cu": "5 Al (4 at 2.60 and 1 at 2.90 Å) and 5 Au (1 at 2.69 and 4 at 2.71 Å)", "Au": "5 Cu (1 at 2.69 and 4 at 2.71 Å) and 5 Al (4 at 2.69 and 1 at 2.73 Å)", "Al": "5 Cu (4 at 2.60 and 1 at 2.90 Å) and 5 Au (4 at 2.69 and 1 at 2.73 Å)"}, "shortest_distances_of_other_pairs_Å": {"Cu–Cu": 3.22, "Au–Au": 3.22, "Al–Al": 3.22}, "lowest_mixture_of_other_formulas": [{"formula": "Cu2AuAl", "space_group": "Pmmn", "share_of_atoms": 0.667, "formation_energy_eV_per_atom": -0.245, "structure_is_by_analogy": true}, {"formula": "Au7Al4", "space_group": "P2_1/m", "share_of_atoms": 0.183, "formation_energy_eV_per_atom": -0.349, "structure_is_from": "our own calculations"}, {"formula": "AuAl2", "space_group": "Fm-3m", "share_of_atoms": 0.15, "formation_energy_eV_per_atom": -0.483, "structure_is_from": "the Materials Project"}], "energy_above_that_mixture_meV_per_atom": 13}, "notes_on_the_results": {"notes": ["The relaxed crystal is itself among the listed phases, one from Alexandria.", "No lower state came from starting with parallel spins."]}, "run_times": {"relaxation_and_ground_state": ["The learned potential PET-MAD, first guess at the structure, which DFT may not use (3 atoms): 14 s on 4 vCPUs (AMD EPYC).", "Our DFT code, r²SCAN single point, 4 runs (3 atoms): from 5 s (864 k-points, light settings) to 10 s (864 k-points, spin-polarised, light settings) on 4 vCPUs (AMD EPYC), summing to 28 s.", "Our DFT code, r²SCAN relaxation (3 atoms, 864 k-points, 6 steps): 10 s on 4 vCPUs (AMD EPYC).", "Our DFT code, r²SCAN relaxation (3 atoms, 5,400 k-points, 5 steps): 14 s on 16 vCPUs (AMD EPYC).", "Our DFT code, r²SCAN single point with band energies (3 atoms, 972 k-points, bands at 399 k-points): 11 s on 4 vCPUs (AMD EPYC).", "Our DFT code, r²SCAN single point with density of states (3 atoms, 4,000 k-points): 17 s on 4 vCPUs (AMD EPYC).", "Our DFT code, r²SCAN+SOC single point with density of states (3 atoms, 4,000 k-points): 15 s on 16 vCPUs (AMD EPYC).", "Together these used 13 vCPU-minutes."]}}